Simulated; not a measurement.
{"formula": "V2FeNi", "space_group": "P4/mmm", "property": "plasma frequency and Fermi velocity", "method": {"name": "r²SCAN", "program": "The DFT code and BoltzTraP2 26.3.1", "known_error": "In our tests on 28 metals, its plasma frequencies missed the measured ones by 13% in the median and were mostly too high, most of all in the magnets Fe and FeSn, at 1.7 and 2.6 times the measured."}, "notes": ["BoltzTraP2 interpolated the bands from 360 irreducible k-points. The sums over the Fermi surface are at 300 K, without spin–orbit coupling. The plasma frequency is Drude's, unscreened. All electrons are taken to have one mean free path λ, which isn't calculated. Correlations that make electrons heavier are left out.", "These are the figures of the magnetic order that is given, and can change much with that order.", "The remaining notes are on the crystal's structure and ground state.", "r²SCAN puts the magnetic metals Cr, Fe and Co too low in energy beside many of their compounds, so one that has been made can seem unstable, most of all where that element is among its competing phases.", "r²SCAN can give a metal moments that are too large, or that the real one lacks, and can choose the wrong order."], "caution": "The crystal's structure or ground state is in some doubt; see the notes after the results.", "structure": {"cell": {"a": 4.065, "c": 3.017}, "sites": [["V", "2e", 0, 0.5, 0.5], ["Fe", "1a", 0, 0, 0], ["Ni", "1c", 0.5, 0.5, 0]], "relaxed_in": "r²SCAN", "starting_structure": "a calculated one from the Alexandria database"}, "values": {"plasma_frequency_eV": 5.04, "rms_fermi_velocity_1e5_m_per_s": 3.45, "resistivity_times_mean_free_path_1e-16_ohm_m2": 7.21, "lowest_plasma_frequency_eV": 4.9, "highest_plasma_frequency_eV": 5.31, "resistivity_times_mean_free_path_along_best_axis_1e-16_ohm_m2": 6.29, "resistivity_times_mean_free_path_along_worst_axis_1e-16_ohm_m2": 7.77, "spin_polarisation_of_current_percent": -21}, "ground_state": {"method": "r²SCAN", "program": "dft", "energy_above_hull_meV_per_atom": 119, "magnetic_order": "ferrimagnetic"}, "notes_on_the_results": {"notes": ["The plasma frequency is 4.90 eV in the ab plane and 5.31 along c, with a root mean square of 5.04.", "The resistivity times λ is 7.77 × 10⁻¹⁶ Ω m² in the ab plane and 6.29 along c, with a harmonic mean of 7.21.", "The mean plasma frequency is 3.18 eV for the majority spin and 3.91 eV for the minority spin, which add in squares. In these sums the two spins have 0.62 and 0.40 states per eV and atom, with root-mean-square velocities of 2.79 and 4.27 × 10⁵ m/s. With one relaxation time, the current's spin polarisation is 21%, in favour of the minority spin.", "The remaining notes are on the crystal's structure and ground state.", "The crystal's relaxation moved far from the starting structure."]}, "run_times": {"this_property": ["r²SCAN single point with band energies, 3 runs (4 atoms, 4,312 k-points, spin-polarised): from 12 s (bands at 320 k-points) to 21 s (bands at 150 k-points) on 16 vCPUs (Intel Xeon), summing to 53 s.", "BoltzTraP2, band interpolation and Boltzmann transport, 2 runs (4 atoms, 14 bands): 11 s (150 irreducible k-points) and 14 s (360 irreducible k-points) on 4 vCPUs (AMD EPYC).", "Together these used 16 vCPU-minutes."]}}